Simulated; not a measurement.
{"series": "Atoms on an outer site of S, in monolayer TiS₃", "what_changes": "what is put in", "about": "These values are gathered from the members' own records, and the series may have further members that aren't given here. A pair of members is compared in the methods that have both. The methods disagree on it if two put it in opposite orders, each by more than any stated margin, and it's otherwise too close to tell if one is within that margin. Signs are counted likewise. A percentage is null where the mean size is within the margin. Agreement between methods doesn't show that they're right.", "quantities": [{"quantity": "the neutral defect's formation energy, with every element from its own phase, in eV", "methods_and_checks": ["Plane-wave DFT, of single defects or pairs in free-standing monolayers, in cells of 72 to 252 sites at Γ, with no spin–orbit coupling. Each charge's lowest shape and spin was searched for, and charged cells are corrected to a lone defect. HSE06, r²SCAN+rVV10 and rev-vdW-DF2 are relaxed on their own lattices. The screened hybrid, whose exact exchange follows the sheet's screening, is a single point on HSE06's structure. X_Y is X on a site of Y, v a vacancy, ad an adatom and i an interstitial. The levels missed their lab check, by about 15% of the gap against 12 that were measured on substrates, and ordered those no better than chance. HSE06's type of doping was right in 24 of 26 cases. No formation energy was checked against a measurement."], "members": [{"member": "v_S", "HSE06": 0.19, "r²SCAN+rVV10": 0.26, "rev-vdW-DF2": 0.3}, {"member": "C_S", "note": "At the charge 0 the same atoms were 0.4 eV lower as another defect, in HSE06, which isn't counted.", "HSE06": 3.45, "r²SCAN+rVV10": 3.47, "rev-vdW-DF2": 3.36}, {"member": "N_S", "note": "In rev-vdW-DF2 a carrier spreads over the cell, unlike in HSE06.", "HSE06": 1.98, "r²SCAN+rVV10": 1.72, "rev-vdW-DF2": 1.59}, {"member": "O_S", "HSE06": -1.11, "r²SCAN+rVV10": -1.32, "rev-vdW-DF2": -1.37}, {"member": "F_S", "note": "The defect overlaps its images, so this value depends on the cell's size. In r²SCAN+rVV10 it moves by +0.28 eV from Γ to the zone's boundary. In r²SCAN+rVV10 and rev-vdW-DF2 a carrier spreads over the cell, unlike in HSE06. At the charge 0, r²SCAN+rVV10 has another shape or spin than HSE06, and rev-vdW-DF2 starts from that.", "HSE06": -1.41, "r²SCAN+rVV10": -1.9, "rev-vdW-DF2": -2.0}, {"member": "P_S", "note": "At the charge 0, r²SCAN+rVV10 has another shape or spin than HSE06, and rev-vdW-DF2 starts from that.", "HSE06": 1.49, "r²SCAN+rVV10": 1.5, "rev-vdW-DF2": 1.38}, {"member": "Cl_S", "note": "In rev-vdW-DF2 a carrier spreads over the cell, unlike in HSE06. At the charge 0, r²SCAN+rVV10 has another shape or spin than HSE06, and rev-vdW-DF2 starts from that.", "HSE06": 0.41, "r²SCAN+rVV10": 0.18, "rev-vdW-DF2": 0.0}, {"member": "Ti_S", "HSE06": -0.65, "r²SCAN+rVV10": -0.7, "rev-vdW-DF2": -0.66}, {"member": "Se_S", "HSE06": 0.23, "r²SCAN+rVV10": 0.27, "rev-vdW-DF2": 0.29}, {"member": "Sb_S", "note": "In r²SCAN+rVV10 and rev-vdW-DF2 a carrier spreads over the cell, unlike in HSE06.", "HSE06": 1.75, "r²SCAN+rVV10": 1.6, "rev-vdW-DF2": 1.34}, {"member": "Te_S", "HSE06": 0.77, "r²SCAN+rVV10": 0.8, "rev-vdW-DF2": 0.78}, {"member": "I_S", "note": "The defect overlaps its images, so this value depends on the cell's size. In r²SCAN+rVV10 it moves by +0.18 eV from Γ to the zone's boundary. In r²SCAN+rVV10 and rev-vdW-DF2 a carrier spreads over the cell, unlike in HSE06.", "HSE06": 0.81, "r²SCAN+rVV10": 0.82, "rev-vdW-DF2": 0.71}], "agreement": {"margin": 0.1, "all methods": {"on_each_member's_sign": {"agree": 11, "disagree": 0, "too_close_to_tell": 1}, "on_each_pair's_order": {"agree": 61, "disagree": 2, "too_close_to_tell": 3}}, "r²SCAN+rVV10 against HSE06": {"on_each_member's_sign": {"agree": 12, "disagree": 0}, "on_each_pair's_order": {"agree": 61, "disagree": 0, "too_close_to_tell": 5}, "mean_difference": -0.101, "mean_absolute_difference_as_percent_of_the_mean_size": 11.0, "mean_absolute_difference_in_changes_between_members_as_percent_of_their_mean_size": 11.6}, "rev-vdW-DF2 against HSE06": {"on_each_member's_sign": {"agree": 11, "disagree": 0, "too_close_to_tell": 1}, "on_each_pair's_order": {"agree": 61, "disagree": 2, "too_close_to_tell": 3}, "mean_difference": -0.183, "mean_absolute_difference_as_percent_of_the_mean_size": 17.9, "mean_absolute_difference_in_changes_between_members_as_percent_of_their_mean_size": 16.2}}}, {"quantity": "the (+1/0) level, in eV above the middle of each method's own gap", "methods_and_checks": ["Plane-wave DFT, of single defects or pairs in free-standing monolayers, in cells of 72 to 252 sites at Γ, with no spin–orbit coupling. Each charge's lowest shape and spin was searched for, and charged cells are corrected to a lone defect. HSE06, r²SCAN+rVV10 and rev-vdW-DF2 are relaxed on their own lattices. The screened hybrid, whose exact exchange follows the sheet's screening, is a single point on HSE06's structure. X_Y is X on a site of Y, v a vacancy, ad an adatom and i an interstitial. The levels missed their lab check, by about 15% of the gap against 12 that were measured on substrates, and ordered those no better than chance. HSE06's type of doping was right in 24 of 26 cases. No formation energy was checked against a measurement."], "members": [{"member": "v_S", "note": "No such level was found in or near the gap."}, {"member": "C_S", "note": "HSE06's gap is 1.09 eV. At the charge 0 the same atoms were 0.4 eV lower as another defect, in HSE06, which isn't counted.", "HSE06": -0.66, "screened hybrid": -0.63, "r²SCAN+rVV10": -0.58}, {"member": "N_S", "note": "HSE06's gap is 1.09 eV. In rev-vdW-DF2 a carrier spreads over the cell, unlike in HSE06. At the charge +1, r²SCAN+rVV10 has another shape or spin than HSE06, and rev-vdW-DF2 starts from that. At the charge +1 the carrier is lower when spread over the cell in HSE06, where a higher state that holds it is counted.", "HSE06": -0.81, "screened hybrid": -0.89, "r²SCAN+rVV10": -0.77, "rev-vdW-DF2": -0.73}, {"member": "O_S", "note": "No such level was found in or near the gap."}, {"member": "F_S", "note": "HSE06's gap is 1.09 eV. The defect overlaps its images, so this value depends on the cell's size. In r²SCAN+rVV10 it moves by +0.21 eV from Γ to the zone's boundary. In r²SCAN+rVV10, rev-vdW-DF2 and r²SCAN+rVV10 with spin–orbit coupling a carrier spreads over the cell, unlike in HSE06. At the charge 0, r²SCAN+rVV10 has another shape or spin than HSE06, and rev-vdW-DF2 starts from that. In HSE06 the charge 0 is never the lowest (negative U).", "HSE06": 0.1, "screened hybrid": 0.09, "r²SCAN+rVV10": -0.2, "rev-vdW-DF2": -0.41}, {"member": "P_S", "note": "HSE06's gap is 1.09 eV. At the charge +1, r²SCAN+rVV10 has another shape or spin than HSE06, and rev-vdW-DF2 starts from that. At the charge 0, r²SCAN+rVV10 has another shape or spin than HSE06, and rev-vdW-DF2 starts from that. In the screened hybrid the charge 0 is never the lowest (negative U).", "HSE06": 0.09, "screened hybrid": 0.07, "r²SCAN+rVV10": -0.06, "rev-vdW-DF2": -0.09}, {"member": "Cl_S", "note": "HSE06's gap is 1.09 eV. In rev-vdW-DF2 a carrier spreads over the cell, unlike in HSE06. At the charge 0, r²SCAN+rVV10 has another shape or spin than HSE06, and rev-vdW-DF2 starts from that.", "HSE06": 0.01, "screened hybrid": 0.01, "r²SCAN+rVV10": -0.08, "rev-vdW-DF2": -0.26}, {"member": "Ti_S", "note": "HSE06's gap is 1.09 eV.", "HSE06": 0.06, "screened hybrid": 0.02, "r²SCAN+rVV10": 0.0, "rev-vdW-DF2": -0.08}, {"member": "Se_S", "note": "No such level was found in or near the gap."}, {"member": "Sb_S", "note": "HSE06's gap is 1.09 eV. In r²SCAN+rVV10, rev-vdW-DF2 and r²SCAN+rVV10 with spin–orbit coupling a carrier spreads over the cell, unlike in HSE06. At the charge +1, r²SCAN+rVV10 has another shape or spin than HSE06, and rev-vdW-DF2 starts from that.", "HSE06": 0.07, "screened hybrid": 0.06, "r²SCAN+rVV10": -0.02, "rev-vdW-DF2": -0.13}, {"member": "Te_S", "note": "HSE06's gap is 1.09 eV. At the charge +1, r²SCAN+rVV10 has another shape or spin than HSE06, and rev-vdW-DF2 starts from that. At the charge +1 the carrier is lower when spread over the cell in HSE06 and r²SCAN+rVV10, where a higher state that holds it is counted.", "HSE06": -0.84, "screened hybrid": -0.85, "r²SCAN+rVV10": -0.91, "rev-vdW-DF2": -0.97}, {"member": "I_S", "note": "HSE06's gap is 1.09 eV. The defect overlaps its images, so this value depends on the cell's size. In r²SCAN+rVV10 it moves by +0.12 eV from Γ to the zone's boundary. In r²SCAN+rVV10, rev-vdW-DF2 and r²SCAN+rVV10 with spin–orbit coupling a carrier spreads over the cell, unlike in HSE06.", "HSE06": 0.02, "screened hybrid": 0.02, "r²SCAN+rVV10": -0.08, "rev-vdW-DF2": -0.16}], "agreement": {"margin": 0.1, "all methods": {"on_each_member's_sign": {"agree": 3, "disagree": 0, "too_close_to_tell": 6}, "on_each_pair's_order": {"agree": 20, "disagree": 0, "too_close_to_tell": 16}}, "screened hybrid against HSE06": {"on_each_member's_sign": {"agree": 3, "disagree": 0, "too_close_to_tell": 6}, "on_each_pair's_order": {"agree": 20, "disagree": 0, "too_close_to_tell": 16}, "mean_difference": -0.0156, "mean_absolute_difference_as_percent_of_the_mean_size": 7.5, "mean_absolute_difference_in_changes_between_members_as_percent_of_their_mean_size": 7.5}, "r²SCAN+rVV10 against HSE06": {"on_each_member's_sign": {"agree": 3, "disagree": 0, "too_close_to_tell": 6}, "on_each_pair's_order": {"agree": 20, "disagree": 0, "too_close_to_tell": 16}, "mean_difference": -0.0822, "mean_absolute_difference_as_percent_of_the_mean_size": 36.8, "mean_absolute_difference_in_changes_between_members_as_percent_of_their_mean_size": 27.5}, "rev-vdW-DF2 against HSE06": {"on_each_member's_sign": {"agree": 2, "disagree": 0, "too_close_to_tell": 6}, "on_each_pair's_order": {"agree": 12, "disagree": 0, "too_close_to_tell": 16}, "mean_difference": -0.191, "mean_absolute_difference_as_percent_of_the_mean_size": 84.5, "mean_absolute_difference_in_changes_between_members_as_percent_of_their_mean_size": 44.3}}}, {"quantity": "the (0/-1) level, in eV above the middle of each method's own gap", "methods_and_checks": ["Plane-wave DFT, of single defects or pairs in free-standing monolayers, in cells of 72 to 252 sites at Γ, with no spin–orbit coupling. Each charge's lowest shape and spin was searched for, and charged cells are corrected to a lone defect. HSE06, r²SCAN+rVV10 and rev-vdW-DF2 are relaxed on their own lattices. The screened hybrid, whose exact exchange follows the sheet's screening, is a single point on HSE06's structure. X_Y is X on a site of Y, v a vacancy, ad an adatom and i an interstitial. The levels missed their lab check, by about 15% of the gap against 12 that were measured on substrates, and ordered those no better than chance. HSE06's type of doping was right in 24 of 26 cases. No formation energy was checked against a measurement."], "members": [{"member": "v_S", "note": "No such level was found in or near the gap."}, {"member": "C_S", "note": "HSE06's gap is 1.09 eV. At the charge 0 the same atoms were 0.4 eV lower as another defect, in HSE06, which isn't counted.", "HSE06": 0.61, "screened hybrid": 0.59, "r²SCAN+rVV10": 0.63}, {"member": "N_S", "note": "HSE06's gap is 1.09 eV. In rev-vdW-DF2 a carrier spreads over the cell, unlike in HSE06.", "HSE06": -0.02, "screened hybrid": 0.01, "r²SCAN+rVV10": 0.06, "rev-vdW-DF2": 0.14}, {"member": "O_S", "note": "No such level was found in or near the gap."}, {"member": "F_S", "note": "HSE06's gap is 1.09 eV. The defect overlaps its images, so this value depends on the cell's size. In r²SCAN+rVV10 it moves by -0.21 eV from Γ to the zone's boundary. In r²SCAN+rVV10, rev-vdW-DF2 and r²SCAN+rVV10 with spin–orbit coupling a carrier spreads over the cell, unlike in HSE06. At the charge 0, r²SCAN+rVV10 has another shape or spin than HSE06, and rev-vdW-DF2 starts from that. In HSE06 the charge 0 is never the lowest (negative U).", "HSE06": -0.1, "screened hybrid": -0.22, "r²SCAN+rVV10": 0.03, "rev-vdW-DF2": 0.13}, {"member": "P_S", "note": "HSE06's gap is 1.09 eV. At the charge 0, r²SCAN+rVV10 has another shape or spin than HSE06, and rev-vdW-DF2 starts from that. In the screened hybrid the charge 0 is never the lowest (negative U).", "HSE06": 0.13, "screened hybrid": 0.05, "r²SCAN+rVV10": 0.22, "rev-vdW-DF2": 0.27}, {"member": "Cl_S", "note": "HSE06's gap is 1.09 eV. The defect overlaps its images, so this value depends on the cell's size. In r²SCAN+rVV10 it moves by +0.13 eV from Γ to the zone's boundary. In rev-vdW-DF2 a carrier spreads over the cell, unlike in HSE06. At the charge 0, r²SCAN+rVV10 has another shape or spin than HSE06, and rev-vdW-DF2 starts from that.", "HSE06": 0.23, "screened hybrid": 0.05, "r²SCAN+rVV10": 0.05, "rev-vdW-DF2": 0.11}, {"member": "Ti_S", "note": "HSE06's gap is 1.09 eV. The defect overlaps its images, so this value depends on the cell's size. In r²SCAN+rVV10 it moves by +0.24 eV from Γ to the zone's boundary.", "HSE06": 0.58, "screened hybrid": 0.53, "r²SCAN+rVV10": 0.42, "rev-vdW-DF2": 0.32}, {"member": "Se_S", "note": "No such level was found in or near the gap."}, {"member": "Sb_S", "note": "HSE06's gap is 1.09 eV. The defect overlaps its images, so this value depends on the cell's size. In r²SCAN+rVV10 it moves by -0.19 eV from Γ to the zone's boundary. In r²SCAN+rVV10 and r²SCAN+rVV10 with spin–orbit coupling a carrier spreads over the cell, unlike in HSE06.", "HSE06": 0.54, "screened hybrid": 0.54, "r²SCAN+rVV10": 0.72}, {"member": "Te_S", "note": "No such level was found in or near the gap."}, {"member": "I_S", "note": "HSE06's gap is 1.09 eV. In r²SCAN+rVV10 and r²SCAN+rVV10 with spin–orbit coupling a carrier spreads over the cell, unlike in HSE06. At the charge -1 the carrier is lower when spread over the cell in r²SCAN+rVV10, where a higher state that holds it is counted.", "HSE06": 0.83, "screened hybrid": 0.71, "r²SCAN+rVV10": 0.65}], "agreement": {"margin": 0.1, "all methods": {"on_each_member's_sign": {"agree": 4, "disagree": 1, "too_close_to_tell": 3}, "on_each_pair's_order": {"agree": 17, "disagree": 0, "too_close_to_tell": 11}}, "screened hybrid against HSE06": {"on_each_member's_sign": {"agree": 4, "disagree": 0, "too_close_to_tell": 4}, "on_each_pair's_order": {"agree": 21, "disagree": 0, "too_close_to_tell": 7}, "mean_difference": -0.0675, "mean_absolute_difference_as_percent_of_the_mean_size": 19.7, "mean_absolute_difference_in_changes_between_members_as_percent_of_their_mean_size": 21.2}, "r²SCAN+rVV10 against HSE06": {"on_each_member's_sign": {"agree": 5, "disagree": 0, "too_close_to_tell": 3}, "on_each_pair's_order": {"agree": 19, "disagree": 0, "too_close_to_tell": 9}, "mean_difference": -0.0025, "mean_absolute_difference_as_percent_of_the_mean_size": 33.6, "mean_absolute_difference_in_changes_between_members_as_percent_of_their_mean_size": 43.1}, "rev-vdW-DF2 against HSE06": {"on_each_member's_sign": {"agree": 3, "disagree": 0, "too_close_to_tell": 2}, "on_each_pair's_order": {"agree": 5, "disagree": 0, "too_close_to_tell": 5}, "mean_difference": 0.03, "mean_absolute_difference_as_percent_of_the_mean_size": 85.8, "mean_absolute_difference_in_changes_between_members_as_percent_of_their_mean_size": 78.3}}}]}